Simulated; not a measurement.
{"formula": "NiScAlO4", "space_group": "Imma", "property": "dielectric response", "method": {"name": "r²SCAN+U (U = 2.4 eV on Ni) finite displacements for the vibrations and the Born charges, by forces and Berry phases, and HSE06 perturbation theory for the electronic permittivity, at 0 K, in its magnetic order", "program": "dft", "known_error": "In our tests of this method on magnetic insulators in which HSE06 gave a value, most of them with a U, the electronic permittivity was typically 5% from the measured one (12 crystals, whose mean errors reached 10%), and the static one typically 7% (15, many measured at room temperature, whose mean errors reached 21%)."}, "notes": ["Perturbation theory here doesn't take r²SCAN with spin, so the electronic permittivity is HSE06's, on the same structure.", "The indices and the reflectance, at normal incidence, hold well below the gap and above the vibrations, and the polarisability is by Clausius and Mossotti's relation. A single permittivity is a mean over directions, and the single index and the reflectance follow from the mean electronic permittivity. The principal indices are listed lowest first, and the birefringence is their spread.", "Tensors have x along a and y in the plane of a and b, and a Born tensor is that of the atom at its site's listed position, with a row for each direction of the field. An element's sites are numbered in the structure's order.", "The listed frequencies are harmonic, at Γ and transverse, with each degenerate set given once. Stability away from Γ wasn't calculated.", "The remaining notes are on the crystal's structure and ground state.", "In our tests on oxides of divalent Mn or Ni, the gap in r²SCAN with a U was mostly too narrow, by up to 1.8 eV.", "r²SCAN+U can choose the wrong magnetic order, or give one to a crystal that really has none."], "values": {"static_permittivity": 10.7, "electronic_permittivity": 3.73, "ionic_permittivity": 6.96, "refractive_index": 1.93, "principal_refractive_indices": [1.914, 1.935, 1.947], "birefringence": 0.032, "reflectance_below_the_gap": 0.101, "electronic_polarisability_Å3_per_formula_unit": 8.3, "static_permittivity_tensor": [[9.84, 0, 0], [0, 11.6, 0], [0, 0, 10.6]], "electronic_permittivity_tensor": [[3.67, 0, 0], [0, 3.79, 0], [0, 0, 3.75]], "born_charges_e": [{"site": "Ni", "mean": 1.82, "tensor": [[1.89, 0, 0.08], [0, 1.89, 0], [0.1, 0, 1.69]]}, {"site": "Sc", "mean": 3.72, "tensor": [[3.25, 0, 0], [0, 4.03, 0.36], [0, 0.37, 3.88]]}, {"site": "Al", "mean": 3.11, "tensor": [[3.16, 0, 0], [0, 3.06, 0], [0, 0, 3.1]]}, {"site": "O1", "mean": -2.11, "tensor": [[-1.78, 0, 0], [0, -2.25, 0.29], [0, 0.17, -2.3]]}, {"site": "O2", "mean": -2.22, "tensor": [[-2.37, 0, 0.2], [0, -2.24, 0], [0.31, 0, -2.04]]}], "infrared_active_frequencies_cm-1": [149, 161, 219, 220, 225, 266, 331, 354, 367, 385, 389, 402, 467, 474, 478, 512, 623, 628, 644, 691], "permittivity_that_each_adds": [0.0, 0.04, 0.07, 0.04, 0.12, 0.06, 1.12, 1.17, 1.42, 0.21, 0.29, 0.71, 0.04, 0.27, 0.0, 0.01, 0.5, 0.39, 0.49, 0.0], "other_optical_frequencies_cm-1": [148, 229, 273, 290, 295, 312, 366, 374, 382, 388, 404, 489, 525, 544, 571, 650, 661, 671, 740], "highest_polar_longitudinal_frequency_cm-1": 809}, "structure": {"cell": {"a": 5.846, "b": 6.02, "c": 8.288}, "sites": [["Ni", "4c", 0.25, 0.25, 0.25], ["Sc", "4a", 0, 0, 0], ["Al", "4e", 0, 0.25, 0.626], ["O", "8h", 0, 0.0015, 0.7474], ["O", "8i", 0.2487, 0.25, 0.999]], "relaxed_in": "r²SCAN+U (U = 2.4 eV on Ni)", "starting_structure": "a calculated one from the Alexandria database"}, "ground_state": {"method": "r²SCAN+U", "program": "dft", "energy_above_hull_meV_per_atom": 55, "magnetic_order": "antiferromagnetic"}, "notes_on_the_results": {"notes": ["Of the 6.96 that the ions add to the mean permittivity, 1.42 comes from the vibration at 367 cm⁻¹ (kinetic energy 71% O, 18% Ni and 10% Sc), 1.17 from that at 354 cm⁻¹ (74% O and 16% Ni) and 1.12 from that at 331 cm⁻¹ (54% O, 29% Ni and 11% Sc). The lowest vibration that adds 0.1 or more is at 225 cm⁻¹ (64% Sc, 14% Al and 13% O), and adds 0.12. The polar vibrations' mean frequency, weighted by what each adds and taken over inverse squares, is 379 cm⁻¹.", "The lowest optical vibration's kinetic energy is 49% Ni and 41% Sc, and the highest one's 99% O.", "The structure's symmetry forbids piezoelectricity.", "For comparison, the crystal was relaxed again and calculated wholly in PBEsol, with a U of 6.2 eV on Ni. Its volume there is 0.2% smaller. Its gap on the k-mesh is then 3.26 eV. That gives a mean electronic permittivity of 4.21 and a static one of 11.7, with the lowest vibration at 143 cm⁻¹. That relaxation, and any run in PBEsol with phonons or Berry phases, count in this record's times, but not in its values."]}, "run_times": {"this_property": ["r²SCAN+U finite-difference Γ-point phonons with their ground state (28 atoms, 36 k-points, spin-polarised): 3.0 min on 16 vCPUs (AMD EPYC).", "r²SCAN+U single point with Berry-phase polarisation, 3 runs (28 atoms, 48 k-points, spin-polarised): 53 to 76 s each on 4 vCPUs (Intel Xeon), summing to 3.1 min.", "r²SCAN+U single point with Berry-phase polarisation, 13 runs (28 atoms, 48 k-points, spin-polarised): 17 to 61 s each on 16 vCPUs (Intel Xeon), summing to 7.3 min.", "HSE06 single point (28 atoms, 8 k-points, spin-polarised): 63 s on 16 vCPUs (Intel Xeon).", "HSE06 DFPT permittivity and Born charges with their ground state (28 atoms, 8 k-points, further k-points of its own for the field's response, spin-polarised): 11 min on 16 vCPUs (Intel Xeon).", "PBEsol+U single point (28 atoms, 36 k-points, spin-polarised): 32 s on 4 vCPUs (Intel Xeon).", "PBEsol+U single point (28 atoms, 144 k-points, spin-polarised): 34 s on 16 vCPUs (Intel Xeon).", "PBEsol+U relaxation (28 atoms, 36 k-points, spin-polarised, 6 steps): 25 s on 16 vCPUs (Intel Xeon).", "PBEsol+U single point with band energies, 2 runs (28 atoms, 144 k-points, spin-polarised): 23 s (bands at 4 k-points) and 32 s (bands at 72 k-points) on 16 vCPUs (Intel Xeon).", "PBEsol+U DFPT Γ-point phonons, permittivity and Born charges with their ground state (28 atoms, 36 k-points, further k-points of its own for the field's response, spin-polarised): 3.5 min on 16 vCPUs (Intel Xeon).", "Together these used 7.6 vCPU-hours."]}}